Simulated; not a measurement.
{"property": "core-level binding energies and their shifts (XPS)", "surface": "α-cristobalite SiO₂(101) with 2.4 OSiMe₃ and 2.4 OH per nm²", "species": "H2O (water), adsorbed whole. No atom of it is within bonding distance of the surface. It donates 2 hydrogen bonds and accepts 1 hydrogen bond.", "structure_from": "r²SCAN+rVV10 in our DFT code relaxed it, after a search with a learned potential. It's the lowest structure found in which the adsorbate stays whole, and its reactions, which may lead lower, weren't searched for. In that functional it lies at -0.82 eV from the clean slab and the free adsorbate.", "series": ["Core levels after adsorption of the hydrides of C, N, O and F on α-cristobalite SiO₂(101) with 2.4 OSiMe₃ and 2.4 OH per nm², changing the element", "Core levels after adsorption of the hydrides of group 16 on α-cristobalite SiO₂(101) with 2.4 OSiMe₃ and 2.4 OH per nm², changing the element", "Core levels after adsorption of water and the alcohols, ROH, on α-cristobalite SiO₂(101) with 2.4 OSiMe₃ and 2.4 OH per nm², changing the group R", "Core levels after adsorption of OHx on α-cristobalite SiO₂(101) with 2.4 OSiMe₃ and 2.4 OH per nm², changing the number of H", "Core levels after adsorption of oxidants on α-cristobalite SiO₂(101) with 2.4 OSiMe₃ and 2.4 OH per nm², changing the oxidant", "Core levels after adsorption of H2O on the metals, nitrides and oxides that meet in selective deposition, changing the surface", "Core levels after adsorption of H2O on α-cristobalite SiO₂(101), changing how the surface is ended"], "slab": "The slab was cut from the bulk crystal, with two sheets of tetrahedra. Its lowest layers are held at the bulk's places, and their cut bonds are capped with H. Its top was annealed with the learned potential PET-MAD-S 1.6, and r²SCAN+rVV10 then chose among several forms. SiMe₃ took the place of H in half of the silanols. Here its cell has 65 O, 36 Si, 50 H and 12 C in all, on 1.63 nm², which makes 0.61 of the added species per nm². The groups are crowded, and this is one of several ways to place them.", "definition": "A binding energy is the energy that takes one electron out of that atom's core shell, with the other electrons relaxed and the nuclei held, as in the main line of an X-ray photoelectron spectrum (XPS). It counts from the clean face's vacuum level, with the substrate's own lines held where they are on the clean face, as spectra are aligned in practice. A measured spectrum counts from the sample's Fermi level, and so lies several eV lower, so it's the distances between the lines here, the substrate's included, that compare with one. A shift is this line less the other, so that a positive one is a higher binding energy. Its initial-state part is the change in the depth of the shell's Kohn–Sham level without a hole, and its final-state part is the rest, which is negative where the hole is better screened. Satellites, multiplets and vibrations are left out.", "method": "Plane-wave PAW DFT in VASP 6.6.1, in r²SCAN, HSE06 and PBEsol, all on that one structure, with a cutoff of 450 eV, real-space projectors, Gaussian smearing of 0.05 eV, the Γ point, and the Coulomb kernel cut off across the vacuum. The PAW files are O, Si_GW, H and C. Each energy is the difference of two self-consistent total energies, with and without the hole (ΔSCF). The hole is spherical and has no spin, and the rest of the core is frozen. The runs have no spin. The electron leaves the slab. Our own classical correction turns the thin slab, with a hole in every cell, into a thick solid with one hole. It treats the hole as a charge in a layered dielectric (after Komsa and Pasquarello, Phys. Rev. Lett. 110, 095505, 2013), whose permittivity is the slab's own answer to a field in r²SCAN. With a hole the bands' fillings are held, with few or no empty bands, so VASP's warnings of too few bands and of their order are expected. The energy is minimised until a step gains under 3 meV, or for at most 16 steps (twice, if those still gain over 30), in PBEsol from the ground state's orbitals, and then in each other functional from the last one's. That aims at the state which grows out of the ground state, though where the hole pulls an empty level down, electrons can drift into it. Charges are Bader's, from critic2, and count the hole's own. They're only a rough guide to a shift, since a hole makes its atom's basin swell, and the border between two atoms of one element moves easily. So a species' gain of Bader electrons overstates what the hole draws from the slab, most of all where its atom is bonded to the surface. A bond here is a distance within about 0.4 Å of the sum of two covalent radii.", "scale": "The calculation gives only differences, so each functional is made to match one measured line of each element, which no shift depends on: O 1s at 539.9 eV in H2O gas (as given by Ozaki et al., 2016); Si 2p3/2 at 107.1 eV in SiH4 gas (our estimate from the 107.3 eV that Ozaki et al., 2016 give for Si 2p, which we take for the doublet's centre).", "known_errors": "Our lab check was on OH, water and small molecules on oxides, half of them on TiO₂. r²SCAN missed 14 measured shifts between two lines of one element in one sample by 0.30 eV on average, or 11% of their mean size (HSE06 by 0.31 eV and PBEsol by 0.29 eV), and by 1.1 at most, and had the right sign in 14 of the 14 of 0.2 eV or more. It missed 4 distances between lines of unlike elements by 0.34 eV on average, or 0.16% (HSE06 by 0.26 eV and PBEsol by 0.53 eV), and by 0.5 at most. That met our own marks. It had no case like this one, with such a species on this sort of substrate, so these values' errors may be larger. On the molecules by which we chose the PAW files, r²SCAN's shifts differed on average from those of all-electron PySCF, whose whole core relaxes, by 0.03 eV for O (2%; 8 molecules; 0.05 eV in the final-state part alone) and 0.18 eV for Si (7%; 6 molecules; 0.11 eV in the final-state part alone). In tests on a few insulators and semiconductors, a line moved by 0.03 eV on average and 0.16 at most with the holes twice as far apart, at the same coverage (21 holes, in PBEsol); by 0.03 eV on average and 0.10 at most with a thicker slab (9 holes, in PBEsol); by 0.01 eV on average and 0.08 at most with a finer k-mesh (15 holes, in PBEsol); by 0.03 eV on average and 0.13 at most with a cutoff of 600 eV and exact projectors (9 holes, in r²SCAN). Between our thin slabs of one compound, the distance of the substrate's own lines from each other varies by up to about 0.4 eV (0.7 in SrTiO₃). No shift of a surface species from a free molecule was checked against measurements, and such a one also has the error of the face's vacuum level. The lines are for this coverage, and include the field of the species in the other cells. In three PBEsol tests outside metals, a quarter of the coverage moved a line by 0.14 to 0.37 eV, or 14 to 27% of the species' change to the vacuum level. A line also depends on its structure: bonds 0.02 Å shorter moved one molecule's Hf 4f by 0.22 eV.", "substrate": {"about": "Its own lines are of a hole on one atom near the clean slab's middle, which is only 7 Å under its outermost atoms, moved by their initial-state shifts to the mean of that element's atoms there.", "binding_energy_eV": {"Si 2p3/2": {"r²SCAN": 107.84, "HSE06": 107.87, "PBEsol": 107.58}, "O 1s": {"r²SCAN": 537.27, "HSE06": 537.23, "PBEsol": 537.22}}, "electronic_permittivity_in_the_slab's_middle_in_r²SCAN": 2.2, "change_of_the_vacuum_level_from_the_clean_face's_in_r²SCAN_eV": 0.02}, "lines": [{"line": "O 1s", "atom": "O1", "which_is": "O in H2O (which has no bond to the surface), bonded to 2 H", "atoms_like_it_with_itself": 1, "bond_lengths_ang": {"H": [0.97, 0.97]}, "hydrogen_bonds": ["accepted from O, 1.66 Å from the H", "donated to O, 2.00 Å from the H", "donated to O, 1.87 Å from the H"], "height_over_the_clean_face's_outermost_heavy_atom_ang": -2.0, "binding_energy_eV": {"r²SCAN": 537.71, "HSE06": 537.69, "PBEsol": 537.63}, "shifts": [{"from": "the substrate's own line", "eV": {"r²SCAN": 0.45, "HSE06": 0.46, "PBEsol": 0.4}, "initial-state_part_in_r²SCAN_eV": -0.26, "final-state_part_in_r²SCAN_eV": 0.71}, {"from": "free H2O's O bonded to 2 H", "eV": {"r²SCAN": -2.19, "HSE06": -2.21, "PBEsol": -2.27}, "initial-state_part_in_r²SCAN_eV": -0.32, "final-state_part_in_r²SCAN_eV": -1.87}], "in_r²SCAN": {"bader_charge_without_and_with_the_hole_e": [-1.42, -0.94], "species'_gain_of_bader_electrons_with_the_hole": 0.16, "correction_for_the_hole's_images_already_included_eV": 2.12}}], "agreement_of_the_functionals": {"shifts_whose_sign_they_agree_on": 2, "shifts_whose_sign_they_disagree_on": 0, "their_mean_span": "0.07 eV, or 5% of the shifts' mean size"}, "clean_face's_top_atoms'_binding_energies_in_r²SCAN_eV": ["O bonded to H and Si, 3.3 Å deep: 537.76", "O bonded to 2 Si, 2.7 Å deep: 536.72"], "structure": {"about": "In Å, with z along the outward normal. The atoms with lines are numbered, and the rest of the species and the slab's nearest atoms follow.", "cell_ang": [[12.857, 0.0, 0.0], [-2.052, 12.692, 0.0], [0.0, 0.0, 23.0]], "atoms": ["O1 0.00 0.00 0.00", "H -0.86 0.29 -0.34", "H 0.56 0.79 -0.11", "H 0.84 -1.16 -0.85", "O 1.55 2.27 -0.67", "O -2.16 1.45 -1.32", "H 2.80 0.20 -0.07", "O -1.39 -0.52 -2.78", "H 0.21 2.36 1.98", "H 2.23 -0.62 1.38", "O 1.46 -1.83 -1.22", "H -2.50 2.34 -1.14", "Si -2.21 0.86 -2.84", "C 3.11 -0.18 0.90", "C 1.27 2.57 2.14", "H 1.74 1.64 2.46", "Si 2.06 3.26 0.60", "Si 1.72 2.58 -2.25", "H -3.60 -1.13 -0.58", "H -1.38 -2.80 0.54", "O 1.82 1.24 -3.15", "H 3.45 0.66 1.51"]}, "run_times": ["the ground state of a slab in VASP, in PBEsol and then r²SCAN and then HSE06, with its answer to a field (163 atoms): 1,398 s on 16 vCPUs (AMD EPYC).", "a core hole of a slab in VASP, in PBEsol and then r²SCAN and then HSE06 (163 atoms): 894 s on 16 vCPUs (AMD EPYC)."]}